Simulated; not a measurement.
{"material": "amorphous Y₀.₆Ti₀.₄O₁.₇ on 4H-SiC", "family": "amorphous insulators on GaN and silicon carbide", "design": {"channel": "4H-SiC", "host": "Y", "guest": "Ti", "share": 0.4, "nitrogen": 0}, "what": "one cell of amorphous Y₀.₆Ti₀.₄O₁.₇", "formula": "Ti15Y22O63", "method": "Quenched from the melt with the learned potential PET-MAD, which also gave the vibrations, and relaxed with its cell in r²SCAN (our DFT code). The gap with vibrations is from one snapshot, so its difference from the gap at rest is noisy. A gap is at Γ. It passes over one filled level for every 20 anions, and up to as many empty ones that are spread over fewer than ten atoms. The optical permittivity is from r²SCAN in VASP.", "check_against_measurements": {"summary": "Barriers for holes were compared with 18 photoemission values from three groups, mostly of simple oxides on GaN. A change of insulator within one group's values was 0.63 eV off, against 1.03 eV for predicting no change, but among the metal oxides alone it was hardly better than predicting no change. Barriers for electrons failed the same check (1.6 eV off, no better than no change), and oxynitrides, the interface's own dipole and the other properties are unchecked.", "properties": {"barrier for holes": {"bar": "missed, with an error in a change of 0.63 eV, where 0.5 was allowed and predicting no change gives 1.03", "least_change_taken_as_resolved": "0.65 eV"}}, "failed": {"barrier for electrons": "an error in a change of 1.63 eV, against a bar of 0.50 and 1.60 for predicting no change"}}, "known_limit": "Against 12 measured cases on GaN and SiC, ten of this method's conduction edges were within about 0.8 eV, as often high as low. MgO's was about 3 eV too low, and that of an oxide of Al and Ti 1.5 eV too high. So a change in the barrier for electrons between insulators was no better than predicting none.", "caveats": ["By our own rule, a cell is partly crystallised if its cations' strongest Bragg peak is over half a perfect crystal's. Glassy ones have 0.15 to 0.4 of it, and some lie between.", "The hybrid's gaps of these glasses can miss those of real films by about 2 eV either way. Silica's is 9.9 eV against a measured 8.9 (Afanas'ev and Stesmans, 2000), and MgO's barriers on GaN are 2.3 eV for holes and 0.1 for electrons, against a measured 1.2 and 2.8 (Supardan and colleagues, 2019)."], "quench_ps": 13.8, "partly_crystallised": false, "density_g_cm3": 4.27, "optical_permittivity_zz": 3.978, "gap_ev": {"r2scan": 3.987, "hse06": 5.093, "dielectric_dependent_pbe0": 5.876, "dielectric_dependent_pbe0_with_vibrations": 5.698}, "cations": {"Ti": {"anions_around": 4.933, "median_bond_angstrom": 1.871}, "Y": {"anions_around": 6.682, "median_bond_angstrom": 2.306}}, "largest_force_left_ev_angstrom": 0.048, "structure_from_learned_potential": {"lattice_angstrom": [[11.276, 0.0, 0.0], [0.0, 11.276, 0.0], [0.0, 0.0, 11.276]], "sites_fractional": [["Ti", 0.7161, 0.3406, 0.2762], ["Ti", 0.3743, 0.7362, 0.1068], ["Ti", 0.2152, 0.354, 0.8839], ["Y", 0.1737, 0.5111, 0.6403], ["Y", 0.2349, 0.2904, 0.3441], ["O", 0.4315, 0.7339, 0.2656], ["O", 0.6875, 0.2129, 0.9217], ["Ti", 0.4626, 0.6806, 0.6383], ["O", 0.9155, 0.474, 0.6029], ["O", 0.8271, 0.3026, 0.1676], ["O", 0.4583, 0.2879, 0.5298], ["O", 0.2512, 0.9451, 0.9172], ["O", 0.577, 0.6855, 0.4797], ["Ti", 0.3859, 0.9658, 0.5327], ["O", 0.8061, 0.005, 0.4669], ["O", 0.0073, 0.0105, 0.3482], ["O", 0.8115, 0.7348, 0.5717], ["O", 0.2959, 0.9037, 0.1388], ["Y", 0.7234, 0.1736, 0.5332], ["O", 0.4699, 0.2084, 0.762], ["Y", 0.511, 0.387, 0.7037], ["O", 0.2889, 0.4825, 0.2775], ["Ti", 0.1621, 0.8478, 0.0232], ["O", 0.9713, 0.5723, 0.2979], ["Y", 0.2876, 0.206, 0.6415], ["O", 0.8981, 0.7861, 0.3012], ["Y", 0.9784, 0.1734, 0.2272], ["Y", 0.122, 0.5202, 0.1592], ["O", 0.4782, 0.0484, 0.9462], ["O", 0.4118, 0.2541, 0.0196], ["O", 0.0387, 0.8531, 0.9194], ["O", 0.117, 0.5906, 0.469], ["O", 0.5308, 0.0372, 0.4739], ["O", 0.0921, 0.4308, 0.812], ["O", 0.6784, 0.8711, 0.3397], ["Y", 0.5293, 0.6184, 0.9064], ["Y", 0.7255, 0.5625, 0.5437], ["O", 0.9633, 0.5374, 0.0526], ["O", 0.2317, 0.4172, 0.0299], ["O", 0.5553, 0.4153, 0.8958], ["Y", 0.2973, 0.6488, 0.3897], ["O", 0.7726, 0.9345, 0.9337], ["O", 0.6157, 0.4011, 0.1671], ["O", 0.6169, 0.7865, 0.8241], ["O", 0.35, 0.5883, 0.5665], ["Ti", 0.5215, 0.199, 0.9114], ["Ti", 0.4764, 0.1864, 0.4082], ["Y", 0.4188, 0.4078, 0.1371], ["O", 0.1864, 0.1355, 0.2141], ["O", 0.0658, 0.931, 0.1267], ["Y", 0.4407, 0.9, 0.8234], ["O", 0.8625, 0.7834, 0.0518], ["O", 0.8449, 0.4238, 0.8425], ["Ti", 0.7529, 0.7699, 0.9099], ["O", 0.6834, 0.0399, 0.6706], ["O", 0.9574, 0.0764, 0.9411], ["O", 0.8565, 0.7221, 0.7991], ["O", 0.6387, 0.2217, 0.3619], ["O", 0.9487, 0.941, 0.7001], ["Y", 0.9709, 0.5795, 0.8679], ["Y", 0.6731, 0.8856, 0.5549], ["Y", 0.9861, 0.0618, 0.5355], ["O", 0.8763, 0.2013, 0.6713], ["O", 0.4625, 0.7964, 0.9958], ["O", 0.062, 0.6691, 0.7094], ["O", 0.7717, 0.4463, 0.3883], ["Ti", 0.0296, 0.7077, 0.3863], ["Y", 0.7264, 0.3923, 0.9958], ["Y", 0.8383, 0.6396, 0.1672], ["Y", 0.101, 0.0247, 0.8151], ["O", 0.3142, 0.1133, 0.4517], ["O", 0.485, 0.8484, 0.6183], ["O", 0.1668, 0.3472, 0.5205], ["O", 0.2126, 0.6948, 0.0554], ["O", 0.1206, 0.1203, 0.6506], ["O", 0.3103, 0.3904, 0.7485], ["O", 0.5777, 0.5738, 0.6872], ["O", 0.3331, 0.0098, 0.678], ["O", 0.3031, 0.8609, 0.4453], ["Y", 0.3042, 0.0927, 0.0483], ["Ti", 0.8527, 0.3607, 0.6972], ["Ti", 0.9523, 0.7803, 0.6564], ["Y", 0.1897, 0.9497, 0.2963], ["O", 0.4138, 0.2537, 0.2757], ["O", 0.8477, 0.0154, 0.1753], ["O", 0.7142, 0.6145, 0.9816], ["O", 0.0261, 0.8202, 0.5103], ["O", 0.6657, 0.6331, 0.25], ["O", 0.4287, 0.5859, 0.0698], ["Ti", 0.5868, 0.7383, 0.3238], ["Ti", 0.9196, 0.9388, 0.031], ["O", 0.3919, 0.7005, 0.7783], ["Ti", 0.8429, 0.9348, 0.3161], ["O", 0.0721, 0.3492, 0.2594], ["Y", 0.9783, 0.4136, 0.4196], ["Y", 0.7942, 0.0818, 0.8207], ["O", 0.7025, 0.3637, 0.6311], ["O", 0.1521, 0.7431, 0.2917], ["O", 0.2032, 0.192, 0.8885], ["O", 0.91, 0.2257, 0.4162]]}, "structure_after_r2scan": {"lattice_angstrom": [[11.836, 0.131, -0.074], [0.131, 10.727, -0.07], [-0.074, -0.07, 11.279]], "sites_fractional": [["Ti", 0.6949, 0.3954, 0.2686], ["Ti", 0.3669, 0.7309, 0.1004], ["Ti", 0.2344, 0.3513, 0.8927], ["Y", 0.1873, 0.5204, 0.6509], ["Y", 0.2447, 0.2858, 0.355], ["O", 0.4319, 0.7062, 0.259], ["O", 0.6801, 0.2014, 0.9156], ["Ti", 0.4653, 0.6865, 0.6305], ["O", 0.9087, 0.4841, 0.6186], ["O", 0.8102, 0.3953, 0.1699], ["O", 0.4398, 0.2977, 0.5107], ["O", 0.2319, 0.9406, 0.9241], ["O", 0.5753, 0.682, 0.4714], ["Ti", 0.3957, 0.9674, 0.5353], ["O", 0.8005, 0.003, 0.4117], ["O", 0.0677, 0.0211, 0.3697], ["O", 0.7964, 0.7454, 0.577], ["O", 0.2953, 0.8991, 0.1401], ["Y", 0.7586, 0.2102, 0.4976], ["O", 0.4886, 0.1915, 0.7497], ["Y", 0.5028, 0.381, 0.6841], ["O", 0.2883, 0.4749, 0.2811], ["Ti", 0.1534, 0.8502, 0.0369], ["O", 0.9705, 0.5717, 0.3152], ["Y", 0.2655, 0.1979, 0.6456], ["O", 0.9, 0.7925, 0.3035], ["Y", 0.0124, 0.1483, 0.2385], ["Y", 0.1202, 0.5172, 0.1728], ["O", 0.4703, 0.0567, 0.9552], ["O", 0.3858, 0.2747, 0.9811], ["O", 0.0236, 0.8369, 0.9404], ["O", 0.124, 0.5965, 0.4769], ["O", 0.5259, 0.0301, 0.4528], ["O", 0.1187, 0.4443, 0.8204], ["O", 0.6588, 0.8461, 0.3015], ["Y", 0.5278, 0.6171, 0.9021], ["Y", 0.7256, 0.5618, 0.5564], ["O", 0.9798, 0.5766, 0.0636], ["O", 0.2153, 0.403, 0.0465], ["O", 0.5525, 0.4054, 0.8797], ["Y", 0.294, 0.6431, 0.3941], ["O", 0.7907, 0.9337, 0.9172], ["O", 0.5909, 0.3773, 0.1464], ["O", 0.6171, 0.7939, 0.8465], ["O", 0.358, 0.5811, 0.5666], ["Ti", 0.5206, 0.2097, 0.9014], ["Ti", 0.4907, 0.1918, 0.3962], ["Y", 0.4041, 0.3987, 0.1342], ["O", 0.206, 0.139, 0.2114], ["O", 0.0656, 0.9571, 0.1269], ["Y", 0.4463, 0.9075, 0.8235], ["O", 0.8167, 0.8084, 0.0884], ["O", 0.8599, 0.4172, 0.8652], ["Ti", 0.7488, 0.7666, 0.922], ["O", 0.713, 0.06, 0.6275], ["O", 0.9499, 0.0858, 0.9355], ["O", 0.8478, 0.705, 0.809], ["O", 0.6322, 0.249, 0.356], ["O", 0.9356, 0.939, 0.7121], ["Y", 0.9862, 0.5802, 0.876], ["Y", 0.6719, 0.9006, 0.5237], ["Y", 0.9817, 0.0382, 0.532], ["O", 0.8921, 0.2108, 0.6718], ["O", 0.4506, 0.7966, 0.9937], ["O", 0.056, 0.6772, 0.7163], ["O", 0.7759, 0.4221, 0.4201], ["Ti", 0.0322, 0.7156, 0.3917], ["Y", 0.7154, 0.3901, 0.9902], ["Y", 0.8412, 0.6275, 0.1746], ["Y", 0.0881, 0.0203, 0.8183], ["O", 0.3116, 0.1012, 0.456], ["O", 0.5081, 0.8587, 0.6245], ["O", 0.1666, 0.3461, 0.5332], ["O", 0.2115, 0.6895, 0.0642], ["O", 0.1168, 0.0918, 0.6462], ["O", 0.3184, 0.3839, 0.7476], ["O", 0.5738, 0.5768, 0.6854], ["O", 0.3401, 0.0062, 0.6805], ["O", 0.3276, 0.842, 0.457], ["Y", 0.3036, 0.0945, 0.0432], ["Ti", 0.8505, 0.3673, 0.7122], ["Ti", 0.9331, 0.7742, 0.668], ["Y", 0.2255, 0.9566, 0.3129], ["O", 0.4117, 0.2318, 0.2639], ["O", 0.86, 0.0372, 0.17], ["O", 0.7051, 0.6074, 0.9929], ["O", 0.0044, 0.8193, 0.5211], ["O", 0.6709, 0.5781, 0.2681], ["O", 0.4182, 0.5733, 0.0497], ["Ti", 0.5788, 0.7059, 0.3141], ["Ti", 0.9166, 0.9483, 0.0265], ["O", 0.3984, 0.7081, 0.771], ["Ti", 0.8045, 0.9175, 0.2702], ["O", 0.0788, 0.3435, 0.2777], ["Y", 0.9863, 0.4091, 0.4373], ["Y", 0.7938, 0.0851, 0.7996], ["O", 0.7047, 0.3665, 0.6476], ["O", 0.153, 0.7508, 0.3017], ["O", 0.1997, 0.1886, 0.8711], ["O", 0.9271, 0.2147, 0.421]]}, "run_times": ["r²SCAN and HSE06 on the channel's crystal in our DFT code (8 atoms): 8 s on 16 vCPUs (Intel Xeon).", "melt, quench and vibrations of the glass with PET-MAD, 6 runs (100 atoms): 2,021 to 2,573 s each on 4 vCPUs (AMD EPYC).", "r²SCAN relaxation of the glass in our DFT code, 6 runs (100 atoms): 117 to 569 s each on 16 vCPUs (AMD EPYC, Intel Xeon).", "levels of the glass in our DFT code, once with HSE06 and twice with dielectric-dependent PBE0, 6 runs (100 atoms): 233 to 410 s each on 16 vCPUs (AMD EPYC, Intel Xeon).", "melt and quench of the insulator on the channel with PET-MAD, 10 runs (269 atoms): 490 to 1,411 s each on 16 vCPUs (AMD EPYC, Intel Xeon).", "r²SCAN relaxation of the stack in our DFT code, 10 runs (365 atoms): 255 to 1,136 s each on 16 vCPUs (Intel Xeon)."]}